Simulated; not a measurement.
{"formula": "Mg6Rh2Au", "space_group": "P-3m1", "property": "electric field gradients and quadrupole couplings", "method": {"name": "r²SCAN", "program": "dft", "known_error": "These runs use's own PAW data, which differ from the ground state's."}, "notes": ["The gradients are for atoms at rest. Vzz is the tensor's principal value of largest size. A coupling is the size of eQVzz/h, for the isotope's tabulated quadrupole moment Q (Stone, IAEA, INDC(NDS)-0833, 2021). A site's number counts its element's sites in the structure's order.", "Spin–orbit coupling is left out, which can move the gradients at and beside Au. In our tests it moved some heavy elements' by next to nothing, and Bi's in Bi₂Se₃ by over half."], "caution": "Some of these results are doubtful; see the notes after them.", "structure": {"cell": {"a": 4.562, "c": 8.534}, "sites": [["Mg", "2c", 0, 0, 0.3063], ["Mg", "2d", "1/3", "2/3", 0.0971], ["Mg", "2d", "1/3", "2/3", 0.4395], ["Rh", "2d", "1/3", "2/3", 0.7601], ["Au", "1a", 0, 0, 0]], "relaxed_in": "r²SCAN", "starting_structure": "a calculated one from the Alexandria database"}, "values": {"sites": {"Mg1": {"Vzz_1e21_V_per_m2": 0.96, "asymmetry": 0.0, "isotope": "25Mg", "quadrupole_coupling_size_MHz": 4.64, "highest_NQR_line_MHz": 1.39}, "Mg2": {"Vzz_1e21_V_per_m2": 0.57, "asymmetry": 0.0, "isotope": "25Mg", "quadrupole_coupling_size_MHz": 2.73, "highest_NQR_line_MHz": 0.82}, "Mg3": {"Vzz_1e21_V_per_m2": -1.17, "asymmetry": 0.0, "isotope": "25Mg", "quadrupole_coupling_size_MHz": 5.64, "highest_NQR_line_MHz": 1.69}, "Rh": {"Vzz_1e21_V_per_m2": -1.36, "asymmetry": 0.0}, "Au": {"Vzz_1e21_V_per_m2": 2.18, "asymmetry": 0.0, "Vzz_axis": "along c (towards a neighbouring Mg)", "isotope": "197Au", "quadrupole_coupling_size_MHz": 28.8, "highest_NQR_line_MHz": 14.4}}}, "ground_state": {"method": "r²SCAN", "program": "dft", "energy_above_hull_meV_per_atom": 65, "magnetic_order": "none"}, "notes_on_the_results": {"notes": ["By Löwdin's projections in the DFT code, Au's d orbitals hold 9.82 electrons, and dxy + dx²−y² − (dxz + dyz)/2 − dz² is 0.00, with z along the axis of Vzz. These counts move charge from anions to cations, so they compare only between sites with like neighbours, and to about 0.03 electron. A positive imbalance makes Vzz more positive, but uneven p orbitals, which aren't counted, often outweigh it.", "The gradient at Au is less sure than the known error says. Those of linear gold(I) were 11 to 38% too small, and those of square-planar gold(III) up to 1.9 mm/s off, most of all where the measured one is near zero.", "At Mg1, Mg2, Mg3 and Rh, a coarser mesh of k-points may change the gradient by up to a quarter, or by 0.04 × 10²¹ V/m² where it is small."]}, "run_times": {"this_property": ["r²SCAN single point with electric field gradients (9 atoms, 3,087 k-points): 2.1 min on 4 vCPUs (Intel Xeon).", "r²SCAN single point with electric field gradients on a coarser k-mesh as a check (9 atoms, 1,536 k-points): 54 s on 4 vCPUs (Intel Xeon).", "r²SCAN single point (9 atoms, 726 k-points): 41 s on 4 vCPUs (Intel Xeon).", "Together these used 15 vCPU-minutes."]}}